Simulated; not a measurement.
{"formula": "HfSnSi2O7", "space_group": "C2", "property": "phonon spectrum", "method": {"name": "harmonic phonons by finite displacements in r²SCAN", "program": "Our DFT code for the forces and phonopy 4.13 for the interpolation, with our own scripts for the force constants and sums", "known_error": "In our tests of r²SCAN, 11 of 136 crystals with a measured structure had an imaginary mode, and in 7 crystals whose lowest mode was at 20i to 73i cm⁻¹, VASP's lay within 9 cm⁻¹ of it."}, "notes": ["The force constants are from frozen waves at 6 distinct wavevectors, on a superlattice that is at least 9 Å across.", "The LO–TO splitting is from Born charges and ε∞ found by perturbation theory in our DFT code with r²SCAN.", "The optical frequencies at Γ are without the shift of the longitudinal modes.", "The zone's boundary is listed only where a wave doubles the cell.", "The dispersion's lines are in the reciprocal axes of the conventional cell, and run from Γ up to the wave that doubles the primitive cell. A point with * is interpolated, which is least sure for the lowest branches, and can make a real mode imaginary. At ζ = 0 the longitudinal modes have their shift for that direction. On a superlattice under 10 Å across, a low mode with * can be off by half or more, as one was in our test of HfVGe.", "A negative frequency is an imaginary one.", "Wavevectors q are in the reciprocal axes of the conventional cell. After ≡ comes the shortest equivalent one.", "The values leave out spin–orbit coupling.", "The remaining notes are on the crystal's structure and ground state.", "The gap in r²SCAN is typically 20 to 30% too narrow, by our tests."], "caution": "Some of these results are doubtful; see the notes after them.", "structure": {"cell": {"a": 7.013, "b": 8.667, "c": 4.661, "beta": 100.49}, "sites": [["Hf", "2a", 0, 0, 0], ["Sn", "2a", 0, 0.3931, 0], ["Si", "4c", 0.2111, 0.6812, 0.428], ["O", "2b", 0, 0.6268, 0.5], ["O", "4c", 0.1373, 0.1926, 0.2632], ["O", "4c", 0.1808, 0.8404, 0.2381], ["O", "4c", 0.2081, 0.0447, 0.7575]], "relaxed_in": "r²SCAN", "starting_structure": "a calculated one from the Open Quantum Materials Database"}, "values": {"has_imaginary_modes": true, "most_imaginary_frequency_cm-1": -68, "most_imaginary_at": "q = (1, 0, 1/2) ≡ (0, 1, 1/2)", "highest_frequency_cm-1": 1078, "optical_frequencies_at_gamma_cm-1": [45, 75, 131, 141, 155, 184, 192, 213, 221, 241, 295, 302, 361, 368, 401, 412, 419, 460, 486, 520, 536, 546, 663, 861, 873, 882, 898, 902, 968, 1022], "highest_longitudinal_frequency_at_gamma_cm-1": 1078, "frequencies_at_zone_boundary_cm-1": {"q = (1, 0, 1/2) ≡ (0, 1, 1/2)": [-68, 38, 76, 90, 105, 110, 157, 163, 178, 194, 225, 237, 281, 284, 310, 326, 344, 403, 413, 440, 449, 479, 524, 543, 562, 666, 870, 874, 892, 909, 934, 995, 1029], "q = (1, 0, 0) ≡ (0, 1, 0)": [7, 78, 98, 106, 127, 140, 180, 200, 206, 217, 226, 251, 264, 326, 330, 338, 366, 390, 416, 418, 461, 476, 478, 521, 573, 690, 847, 876, 900, 916, 940, 1028, 1037], "q = (0, 0, 1/2)": [27, 88, 90, 127, 143, 159, 159, 168, 196, 205, 225, 246, 299, 325, 328, 333, 350, 391, 397, 418, 427, 479, 510, 537, 575, 664, 868, 874, 904, 905, 928, 1018, 1060], "q = (1/2, 1/2, 0)": [56, 59, 94, 108, 129, 147, 153, 170, 194, 205, 211, 232, 260, 294, 323, 336, 382, 401, 420, 438, 472, 478, 514, 535, 575, 661, 855, 882, 898, 904, 950, 988, 1058], "q = (1/2, 1/2, 1/2)": [60, 84, 92, 100, 118, 139, 149, 178, 192, 203, 217, 247, 276, 297, 321, 339, 352, 366, 418, 428, 471, 489, 518, 534, 568, 655, 852, 881, 898, 906, 934, 1011, 1031]}, "dispersion_cm-1": {"(ζ, 0, 0)": {"ζ = 0": [0, 0, 0, 68, 98, 139, 141, 155, 184, 213, 214, 241, 269, 295, 302, 361, 370, 401, 419, 460, 471, 491, 520, 536, 588, 663, 871, 875, 882, 902, 947, 968, 1076], "ζ = 1/2*": [61, 68, 95, 100, 127, 148, 152, 166, 187, 209, 227, 242, 251, 286, 313, 351, 382, 406, 426, 439, 463, 476, 514, 531, 575, 665, 854, 883, 896, 906, 943, 989, 1060], "ζ = 1": [7, 78, 98, 106, 127, 140, 180, 200, 206, 217, 226, 251, 264, 326, 330, 338, 366, 390, 416, 418, 461, 476, 478, 521, 573, 690, 847, 876, 900, 916, 940, 1028, 1037]}, "(0, ζ, 0)": {"ζ = 0": [0, 0, 0, 45, 75, 131, 141, 165, 192, 193, 221, 241, 254, 295, 346, 368, 370, 401, 412, 419, 468, 486, 520, 546, 566, 671, 861, 873, 897, 898, 968, 1016, 1022], "ζ = 1/2*": [20, 64, 71, 90, 98, 149, 153, 167, 200, 217, 217, 244, 256, 312, 337, 355, 368, 397, 413, 414, 465, 480, 500, 534, 570, 681, 854, 878, 897, 902, 961, 1024, 1026], "ζ = 1": [7, 78, 98, 106, 127, 140, 180, 200, 206, 217, 226, 251, 264, 326, 330, 338, 366, 390, 416, 418, 461, 476, 478, 521, 573, 690, 847, 876, 900, 916, 940, 1028, 1037]}, "(0, 0, ζ)": {"ζ = 0": [0, 0, 0, 47, 75, 135, 141, 155, 184, 196, 213, 225, 293, 302, 315, 361, 368, 405, 414, 419, 460, 494, 520, 536, 546, 663, 861, 882, 897, 902, 968, 1014, 1048], "ζ = 1/24*": [-12, 11, 24, 48, 76, 135, 142, 157, 185, 195, 213, 225, 294, 303, 315, 360, 367, 404, 414, 420, 460, 494, 518, 536, 547, 663, 861, 882, 897, 902, 967, 1015, 1048], "ζ = 1/4*": [27, 60, 78, 93, 105, 136, 154, 175, 193, 202, 208, 233, 302, 312, 323, 347, 353, 380, 415, 422, 457, 487, 502, 537, 565, 663, 864, 880, 894, 905, 949, 1018, 1054], "ζ = 1/2": [27, 88, 90, 127, 143, 159, 159, 168, 196, 205, 225, 246, 299, 325, 328, 333, 350, 391, 397, 418, 427, 479, 510, 537, 575, 664, 868, 874, 904, 905, 928, 1018, 1060]}}, "density_of_states": {"bin_width_cm-1": 100, "percent_of_modes": [10, 17, 13, 13, 13, 9, 3, 0, 9, 7, 5], "percent_imaginary": 0.3}, "mean_frequency_cm-1": null, "zero_point_energy_meV_per_atom": null, "vibrational_entropy_J_per_K_mol_atoms": null, "isochoric_heat_capacity_J_per_K_mol_atoms": null}, "ground_state": {"method": "r²SCAN", "program": "our DFT code", "energy_above_hull_meV_per_atom": 97, "magnetic_order": "none"}, "notes_on_the_results": {"notes": ["There are imaginary modes at 1 of the 6 wavevectors that were calculated. The lowest calculated mode is 68i cm⁻¹ at q = (1, 0, 1/2) ≡ (0, 1, 1/2). It has 49% of its kinetic energy on O and 46% on Sn. O moves furthest. So the crystal would distort at 0 K, unless zero-point motion prevents it. Heat can make such a structure stable, which harmonic phonons can't show.", "The sums over the modes don't count as values, since they need every mode to be real. With every imaginary mode, which is 0.3% of all, taken as a real one of the same size, the sums over the zone give a mean frequency of 434 cm⁻¹, a zero-point energy of 80.7 meV per atom, and at 298 K an entropy of 18.9 and a heat capacity of 17.3 J/(K·mol of atoms). The lowest gap in the spectrum runs from 589 to 652 cm⁻¹."]}, "run_times": {"this_property": ["Our DFT code, r²SCAN single point, 37 runs (11 atoms, 128 k-points): 20 to 43 s each on 4 vCPUs (Intel Xeon), summing to 18 min.", "Our DFT code, r²SCAN single point, 118 runs (22 atoms): from 6 s (64 k-points) to 33 s (4×4×4 k-mesh) on 16 vCPUs, summing to 25 min.", "Our DFT code, r²SCAN DFPT permittivity and Born charges with their ground state (11 atoms, 75 k-points, further k-points of its own for the field's response): 12 s on 16 vCPUs (Intel Xeon).", "phonopy, phonon spectrum and thermal properties from given force constants (11 atoms): 4 s on 4 vCPUs (AMD EPYC).", "phonopy, phonon density of states from given force constants (11 atoms): 2 s on 4 vCPUs (AMD EPYC).", "phonopy, phonon dispersion from given force constants (11 atoms): 2 s on 4 vCPUs (AMD EPYC).", "Together these used 7.8 vCPU-hours."]}}